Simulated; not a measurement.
{"formula": "Y3Sc2Al3O12", "space_group": "Ia-3d", "property": "the gap in a hybrid whose share of exact exchange follows the crystal's screening", "method": {"name": "a dielectric-dependent hybrid, starting from the crystal as relaxed in r²SCAN", "program": "dft", "run_in": "DD-r²SCANH with spin–orbit coupling", "in_general": "DD-r²SCANH is r²SCAN with a share 1/ε∞ of exact exchange at every range. Elements beyond Ni bring spin–orbit coupling, except beside some lanthanides. Zero-point motion, narrowing wide gaps by up to 1 eV, is omitted. Allowing for both, over 39 solids (Riemelmoser et al., 2026, Nat. Commun. 17, 8323) its mean error was 0.1 eV for gaps under 4.5 eV and 0.4 above. HSE06 rivals it only below 2 eV. The DFT code gives the permittivity and the levels, and our own scripts find the band edges among them.", "caveats": ["This hybrid has no fitted number, but its authors chose r²SCAN as its base by agreement with measured band gaps, and this crystal may have been among those compared."]}, "notes": ["The DFT code calculated the crystal as relaxed in r²SCAN, with no atom moved, in the dielectric-dependent hybrid DD-r²SCANH, which here is r²SCAN with 27.3% exact exchange at every range.", "That share is the inverse of the electronic permittivity, which by perturbation theory in r²SCAN is 3.66."], "values": {"band_gap_by_DD-r²SCANH_in_eV": 7.44, "excess_of_the_least_direct_gap_over_the_band_gap_by_DD-r²SCANH_in_eV": 0, "electronic_permittivity_by_r²SCAN": 3.66}, "structure": {"cell": {"a": 12.333}, "sites": [["Y", "24c", 0.125, 0, 0.25], ["Sc", "16a", 0, 0, 0], ["Al", "24d", 0.375, 0, 0.25], ["O", "96h", 0.0315, 0.0568, 0.6568]], "relaxed_in": "r²SCAN", "starting_structure": "a calculated one from the Materials Project"}, "notes_on_the_results": {"notes": ["Band gap in DD-r²SCANH, with spin–orbit coupling: 7.44 eV, direct, at Γ. Without the coupling the band gap is the same."]}, "run_times": {"this_calculation": ["r²SCAN DFPT permittivity and Born charges with their ground state (80 atoms, 3×3×3 k-mesh, further k-points of its own for the field's response): 57 s on 16 vCPUs (AMD EPYC).", "r²SCAN-based global hybrid single point with band energies (80 atoms, 2×2×2 k-mesh, bands at 1 k-point): 2.2 min on 32 vCPUs (AMD EPYC).", "r²SCAN+SOC single point with band energies (80 atoms, 2×2×2 k-mesh, with a search for the band edges over many further k-points): 59 s on 16 vCPUs (AMD EPYC).", "r²SCAN-based global hybrid+SOC single point (80 atoms, 2×2×2 k-mesh): 59 min on 32 vCPUs (AMD EPYC).", "Together these used 33 vCPU-hours."]}}